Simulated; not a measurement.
{"formula": "AlVO4", "space_group": "P-1", "property": "point defect", "of": {"defect": "Cl on O's site", "site": ["O", "2i", 0.4778, 0.3818, 0.2852]}, "method": {"name": "r²SCAN supercell at one k-point, searched from several starting structures in PBEsol, relaxed in VASP, given its energies by single points in our DFT code, corrected for its size, and set against HSE06's band edges", "program": "VASP 6.6.1 for the supercells' structures, with our DFT code for their energies, our DFT code for the band edges and the permittivity, and pydefect 0.10.1 for the correction", "known_error": "Twenty donors' levels were 0.15 eV from measured ones on average, but the seven deeper than 0.1 eV were 0.4 off and the worst 1.4; formation energies were 0.5 eV off for Schottky and Frenkel pairs, nearly all in halides, and a like calculation of neutral oxygen vacancies was 0.8 eV off. All those tests but the oxygen vacancies' had VASP's energies for the supercells, and not our DFT code's. The cells weren't relaxed again in our DFT code, which would usually change the energies only slightly. A capture's relaxation and emission peak are more sensitive to that."}, "notes": ["Only the nearest neighbours are listed, so longer bonds may be left out. In such a compound of V, HSE06's gap may be too wide as well as too narrow, and the levels' depths err with it. The edges' error also passes into the formation energies of charged states, and of those with a shallow or localised carrier.", "The remaining notes are on the crystal's structure and ground state.", "In our tests on thirteen oxides of pentavalent V, the gap in r²SCAN was from 13% narrower than the measured one to 30% wider, and more often wider."], "caution": "Some of these results are doubtful; see the notes after them.", "values": {"host_band_gap_eV": 4.72, "stable_charges": [1, 0], "further_charges_may_be_stable": true, "transition_levels": [{"charges": "+1/0", "above_valence_band_eV": 3.12, "below_conduction_band_eV": 1.59}], "formation_energy_with_fermi_level_at_valence_band_top_eV": {"+1": -1.31, "0": 1.81}, "formation_energy_with_fermi_level_in_mid_gap_eV": 1.05, "growth_for_these_energies": {"favours_the_defect": "most", "chemical_potentials_from_elements_at_0_K_eV": {"Cl": -1.2, "O": -1.98}, "in_equilibrium_with": ["Cl₂ gas at 1000 K and 1 bar", "solid Al₂O₃ from the Materials Project", "solid V₉O₁₇"]}, "unpaired_electrons": {"+1": 0, "0": 1}, "capture_of_a_carrier": {"charge_before": 0, "captures": "hole", "zero_phonon_line_eV": 3.12, "relaxation_energy_eV": 1.01, "mean_phonon_energy_meV": 81, "huang_rhys_factor": 12.4, "classical_barrier_to_nonradiative_capture_eV": 1.11, "emission_peak_if_radiative_eV": 2.12, "emission_width_at_300_K_eV": 0.7}}, "structure": {"cell": {"a": 6.523, "b": 7.744, "c": 9.12, "alpha": 96.21, "beta": 107.21, "gamma": 101.43}, "sites": [["Al", "2i", 0.0372, 0.1926, 0.4924], ["Al", "2i", 0.2509, 0.8003, 0.0918], ["Al", "2i", 0.4609, 0.383, 0.7101], ["V", "2i", 0.0029, 0.4963, 0.7552], ["V", "2i", 0.196, 0.1002, 0.8438], ["V", "2i", 0.4831, 0.1997, 0.3751], ["O", "2i", 0.0426, 0.2007, 0.9255], ["O", "2i", 0.0492, 0.0233, 0.6427], ["O", "2i", 0.0492, 0.349, 0.3522], ["O", "2i", 0.1553, 0.3684, 0.6741], ["O", "2i", 0.1594, 0.5976, 0.9319], ["O", "2i", 0.2486, 0.6353, 0.2365], ["O", "2i", 0.2529, 0.7972, 0.5326], ["O", "2i", 0.2577, 0.935, 0.9342], ["O", "2i", 0.3546, 0.2267, 0.5239], ["O", "2i", 0.3582, 0.0093, 0.246], ["O", "2i", 0.4562, 0.2427, 0.8612], ["O", "2i", 0.4778, 0.3818, 0.2852]], "relaxed_in": "r²SCAN", "starting_structure": "a calculated one from the Materials Project"}, "ground_state": {"method": "r²SCAN", "program": "our DFT code", "energy_above_hull_meV_per_atom": 0, "magnetic_order": "none"}, "notes_on_the_results": {"notes": ["Charges from +1 to −1 were calculated, in a supercell of 108 atoms whose images lie 10.7 Å apart. There, at one mean-value k-point, away from Γ, VASP relaxed ten defect structures with PBEsol, and then, with r²SCAN, the best at each charge that the defect held. A relaxation stops, often at its first step in the second functional, once it is predicted to gain under 4 meV more in the first or 8 meV in the second, and that gain is counted. One that runs out of steps may have up to 50 meV left. The size correction (after Kumagai and Oba) uses a static permittivity of 7.8 to 9.4 by axis. Of three sites it is on the one that is lowest at a charge of +1, by 0.35 and 1.41 eV in PBEsol. Its other charges were started only there, and on another site its levels may differ. Of the twelve sites that O has, only three were calculated.", "Aligned by the mean electrostatic potential, HSE06's valence-band top lies 0.73 eV below r²SCAN's, and its conduction-band bottom 0.53 eV above r²SCAN's, whose gap is 3.45 eV with the supercell's settings. Unless it is said below, a deep level stays put while those edges move, so its depth changes by that edge's shift.", "The formation energies and levels are from single points in our DFT code with r²SCAN, at the same k-point, on the structures that VASP relaxed: the perfect cell's and the defect's at charges of +1, 0 and −1. The elements' energies are our DFT code's too, as the chemical potentials are. The structures, the spins, the orbitals that decide which states count and the relaxation that follows a capture are VASP's. So are r²SCAN's own gap and band edges above, and the energy by which the perfect crystal traps a carrier, which therefore compares only roughly with the energies here.", "At a charge of +1, it has 1 V at 2.21 Å and 1 Al at 2.32 Å, where O had 1 V at 1.71 Å and 1 Al at 1.78 Å, and lies 0.7 Å off the site. At a charge of 0, with one unpaired electron and 86% of the atoms' spin on one V, it has 1 Al at 2.23 Å and 1 V at 2.32 Å, where O had 1 V at 1.71 Å and 1 Al at 1.78 Å, and lies 0.7 Å off the site.", "At a charge of 0 the defect can capture a hole from the valence-band top, which frees 3.12 eV. The atoms then move, by 1.6 amu^½ Å in mass-weighted distance, and give 1.01 eV to phonons, so the emission peaks at 2.12 eV. Of that relaxation, 0.26 eV is the correction for the cell's size, mostly for the ions' polarisation beyond it. The motion and its forces are only those within the cell. By the forces that set off that motion, the phonons' mean energy is 81 meV, and so the Huang–Rhys factor is 12. That makes the band 0.67 eV wide at half its height in the cold, and 0.70 eV at 300 K. The two states' parabolas cross 1.1 eV up, which is the classical barrier to capture without light. Any error in HSE06's gap passes into these energies. Stiff modes rule the phonons' mean energy, so the Huang–Rhys factor is a lower bound. The hole is taken from its band's edge, though by this method it first traps itself in this crystal, by 0.53 eV, which would lower the zero-phonon line by as much. In our tests in GaN, this method's emission peaks were 0.15 to 0.9 eV too low.", "At a charge of −1 the extra electrons spread widely from each of the search's usual starting structures that settled in PBEsol, whose conduction band lies too low. A DX centre isn't ruled out.", "These numbers aren't settled, and are only for information. With the Fermi level at the valence-band top, the formation energy came out at 7.69 eV at a charge of −1.", "Cl₂ and O₂ are taken as no richer than at 1000 K and 1 bar, and all else is at 0 K. With the Fermi level less than 1.31 eV above the valence-band top its energy is below zero, so it would form until it had pushed the Fermi level back."]}, "run_times": {"this_property": ["Our DFT code, r²SCAN single point (36 atoms, 24 k-points): 8 s on 16 vCPUs (AMD EPYC).", "Our DFT code, r²SCAN single point, 4 runs (108 atoms, 1 k-point): from 44 s to 2.0 min (spin-polarised) on 4 vCPUs (Intel Xeon), summing to 5.1 min.", "Our DFT code, HSE06 single point with band energies (36 atoms, 12 k-points, bands at 4 k-points): 3.2 min on 16 vCPUs (AMD EPYC).", "Our DFT code, r²SCAN single point with band energies (36 atoms, 60 k-points, bands at 4 k-points): 13 s on 16 vCPUs (AMD EPYC).", "Our DFT code, r²SCAN DFPT Γ-point phonons, permittivity and Born charges with their ground state (36 atoms, 24 k-points, further k-points of its own for the field's response): 1.7 min on 16 vCPUs (AMD EPYC).", "pydefect, finite-size charge corrections, 12 runs: 2 s each on 4 vCPUs, summing to 24 s.", "Its runs, timed or not, include those on the perfect crystal, and any on an element, but not those behind its hull of competing phases."]}}